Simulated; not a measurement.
{"formula": "BaSbO(BO3)", "space_group": "Pnma", "property": "point defect", "of": {"defect": "Sb vacancy"}, "method": {"name": "r²SCAN supercell at one k-point, searched from several starting structures in PBEsol, corrected for its size, and set against HSE06's band edges", "program": "VASP 6.6.1, with our DFT code for the band edges and the permittivity, and pydefect 0.10.1 for the correction"}, "notes": ["Charges from +1 to −3 were calculated, in a supercell of 56 atoms whose images lie 10.0 Å apart. There, at one mean-value k-point, away from Γ, VASP relaxed 31 defect structures with PBEsol, and then, with r²SCAN, the best at each charge that the defect held. A relaxation stops, often at its first step in the second functional, once it is predicted to gain under 4 meV more in the first or 8 meV in the second, and that gain is counted. One that runs out of steps may have up to 50 meV left. The size correction (after Kumagai and Oba) uses a static permittivity of 7 to over 200 by axis.", "The band edges are HSE06's, by our DFT code, 4.8 eV apart. Aligned by the mean electrostatic potential, HSE06's valence-band top lies 0.50 eV below r²SCAN's, and its conduction-band bottom 0.27 eV above r²SCAN's, whose gap is 4.06 eV with the supercell's settings. These values leave out spin–orbit coupling, which narrows the ground state's gap by 0.02 eV. Unless it is said below, a deep level stays put while those edges move, so its depth changes by that edge's shift.", "Only the nearest neighbours are listed, so longer bonds may be left out.", "The remaining notes are on the crystal's structure and ground state.", "The gap in r²SCAN is typically 20 to 30% too narrow, by our tests."], "caution": "Some of these results are doubtful; see the notes after them.", "values": {"stable_charges": null, "transition_levels": null, "formation_energy_with_fermi_level_at_valence_band_top_eV": null, "formation_energy_with_fermi_level_in_mid_gap_eV": null}, "structure": {"cell": {"a": 8.662, "b": 5.076, "c": 9.824}, "sites": [["Ba", "4c", 0.0063, 0.25, 0.1883], ["Sb", "4c", 0.1964, 0.25, 0.5523], ["B", "4c", 0.298, 0.25, 0.9511], ["O", "4c", 0.3036, 0.25, 0.0908], ["O", "4c", 0.4132, 0.25, 0.5802], ["O", "8d", 0.2061, 0.5101, 0.3856]], "relaxed_in": "r²SCAN", "starting_structure": "a guess, made by putting other elements into another crystal's structure, and relaxing or resizing it with learned potentials"}, "ground_state": {"method": "r²SCAN", "program": "our DFT code", "energy_above_hull_meV_per_atom": 0, "magnetic_order": "none"}, "notes_on_the_results": {"notes": ["The defect's levels aren't settled, since at a charge of +1 the whole cell rearranged. Started from the same rearrangement, the perfect supercell gains nothing that matters in PBEsol, so the rearrangement is the defect's own, and reaches too far for this cell.", "The study goes on without counting those runs of the defect, so none of the numbers below is settled. As the Fermi level rises through the gap, the defect's charge goes from +1 to −2, then −3. (+1/−2) isn't settled: at a charge of −1, a further hole may well be held like the one before it, but this method can't show by how much. The charge of +1 may not be stable at all, since the state at a charge of −1 may lie lower. (−2/−3) lies 1.45 eV above the valence-band top and 3.38 eV below the conduction-band bottom: its hole traps itself on a single O (one with 1 B and 2 Ba neighbours). That comes from the closed shell's own orbital, counted from the band edge, which avoids the self-interaction that spreads such a carrier. This level moves with that edge, so HSE06's shift is no part of its depth.", "At a charge of −3, one O atom nearby moves 1.2 Å away from the site, and then has 1 B at 1.43 Å. At a charge of +1, one O atom nearby moves 1.9 Å, into the empty site, and then has 2 O at 1.49 Å. At a charge of −2 the defect has the trapped hole. 72% of its orbital is on one O, with 13% on another O nearby. The first O's bond to B, of 1.34 Å, lengthens by 0.04 Å, and its 2 bonds to Ba, of 2.67 to 2.71 Å, lengthen by between 0.14 and 0.25 Å. Another bond of 2.59 Å, between one O and one Sb, shortens by 0.31 Å.", "Formation energy, not settled: 0.97 eV with the Fermi level in mid-gap (4.60 eV at the valence-band top and −6.28 eV at the conduction-band bottom), under the conditions of growth that favour the defect most, with a chemical potential, counted from the element at 0 K, of −0.32 eV for Sb, in equilibrium with solid BaB₂O₄ from our own calculations, solid Ba₃(BO₃)₂ from our own calculations and solid BaSb₂O₆ from the Materials Project. Under the conditions that favour it least, it costs 0.32 eV more. Where the energy is below zero, the defect would form until it had moved the Fermi level.", "At a charge of −2 the defect can capture an electron from the conduction-band bottom, which frees 3.38 eV. Its luminescence isn't settled, since its levels aren't, so these numbers are only for information. The atoms then move, by 4.6 amu^½ Å in mass-weighted distance, and give 1.12 eV to phonons, so the emission peaks at 2.26 eV. Of that relaxation, 0.44 eV is the correction for the cell's size, mostly for the ions' polarisation beyond it. The motion and its forces are only those within the cell. By the forces that set off that motion, the phonons' mean energy is 79 meV, and so the Huang–Rhys factor is 14. That makes the band 0.70 eV wide at half its height in the cold, and 0.74 eV at 300 K. The two states' parabolas cross 1.1 eV up, which is the classical barrier to capture without light. Any error in HSE06's gap passes into these energies.", "At a charge of +1 at least one starting structure didn't settle, or rearranged the whole cell, and is left out. At a charge of −1 or above, the vacancy's holes can bond the anions around it in many ways. So further starting structures brought those anions together, or moved one towards the empty site. The most promising new structures, if any, were also relaxed in r²SCAN, and count where it finds them clearly lower. A still lower one isn't ruled out.", "These further numbers aren't settled. A state at a charge of −1 isn't counted, since this method can't put a further, loosely held hole on the same footing as the trapped first one. Another state at a charge of +1 isn't counted, since the whole cell rearranged. If they are counted, then by r²SCAN's own states, at +1, 0, −1, −2 and −3, without the trapped one, the metastable (−1/−2) lies 0.78 eV above the valence-band top, and (+1/−3) lies 1.44 eV above the valence-band top."], "on_the_method": {"known_error": "This sort of defect wasn't checked systematically, but donors' levels deeper than 0.1 eV were 0.4 eV from measured ones on average, and anion vacancies' 0.6 eV; formation energies were 0.5 eV off for Schottky and Frenkel pairs, nearly all in halides, and a like calculation of neutral oxygen vacancies was 0.8 eV off."}}, "run_times": {"this_property": ["Our DFT code, r²SCAN single point (28 atoms, 24 k-points): 21 s on 4 vCPUs (Intel Xeon).", "Our DFT code, HSE06 single point with band energies (28 atoms, 18 k-points, bands at 3 k-points): 99 s on 16 vCPUs (Intel Xeon).", "Our DFT code, r²SCAN single point with band energies (28 atoms, 54 k-points, bands at 4 k-points): 33 s on 4 vCPUs (Intel Xeon).", "Our DFT code, r²SCAN DFPT Γ-point phonons, permittivity and Born charges with their ground state (28 atoms, 24 k-points, further k-points of its own for the field's response): 96 s on 16 vCPUs (Intel Xeon).", "pydefect, finite-size charge corrections, 43 runs: 2 to 9 s each on 4 vCPUs, summing to 2.5 min.", "Its runs, timed or not, include those on the perfect crystal, and any on an element, but not those behind its hull of competing phases."]}}